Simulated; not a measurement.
{"formula": "Hg4TeSe2S", "space_group": "I-42m", "property": "core-level shift in X-ray photoemission", "of": {"line": "Hg 4f", "reference": "mercury, in space group 166"}, "method": {"name": "r²SCAN without spin–orbit coupling, with a core electron taken out of one atom in a supercell of 64 atoms, and the valence electrons relaxed (ΔSCF). Our own script subtracts the reference crystal's result", "program": "VASP 6.6.1", "known_error": "In our tests on 43 lines of metals it missed the measured shifts by 0.3 eV on average, and Pd's and Pt's in intermetallics were about 0.6 too high."}, "notes": ["A positive shift is a higher binding energy than the reference's. The initial-state part is from the level's depth in the ground state, and the screening part is positive where the hole is screened less well than in the reference. Satellites, vibrations and surfaces are left out.", "The level's depth is from the crystal's own cell, and the screening part from two runs of the supercell with the same settings, with the hole and without. There the hole's atom is a species of its own, and the others may have softer PAW files.", "The reference was calculated at its measured structure."], "caution": "Some of these results are doubtful; see the notes after them.", "structure": {"cell": {"a": 6.181, "c": 12.323}, "sites": [["Hg", "8i", 0.2331, 0.2331, 0.374], ["Te", "2a", 0, 0, 0], ["Se", "4d", 0, 0.5, 0.25], ["S", "2b", 0, 0, 0.5]], "relaxed_in": "r²SCAN+rVV10", "starting_structure": "a calculated one from the Alexandria database"}, "values": {"binding_energy_from_the_fermi_level_eV": 99.52, "binding_energy_shift_eV": -0.38, "initial_state_part_eV": -0.71, "screening_part_eV": 0.32, "counted_from": "the Fermi level", "reference_counted_from": "the Fermi level"}, "ground_state": {"method": "r²SCAN+rVV10", "program": "our DFT code", "energy_above_hull_meV_per_atom": 30, "magnetic_order": "none"}, "notes_on_the_results": {"notes": ["The crystal has too few states at the Fermi level to take the hole's electron, so the supercell is left charged, with no correction for that. The energies may be too low by 0.1 to 0.3 eV.", "The remaining notes are on the crystal's structure and ground state.", "The ground state's bands, in r²SCAN+rVV10, touch or overlap only slightly, and that functional can close a real gap."]}, "run_times": {"this_property": ["VASP, r²SCAN ground state with its core levels, 2 runs: 39 s (1 atom, 22×22×22 k-mesh) and 73 s (8 atoms, 392 k-points) on 16 vCPUs (AMD EPYC).", "VASP, r²SCAN ΔSCF core-level binding energy from a ground state and a core-hole run, 3 runs: from 4.9 min (27 atoms, 50 k-points) to 25 min (64 atoms, 16 k-points) on 16 vCPUs, summing to 52 min.", "Together these used 14 vCPU-hours.", "Its runs, timed or not, include those on its reference."]}}